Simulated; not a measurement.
{"formula": "Ba2Au3AlGe4", "space_group": "P-4m2", "property": "plasma frequency and Fermi velocity", "method": {"name": "r²SCAN", "program": "The DFT code and BoltzTraP2 26.3.1", "known_error": "In our tests on 28 metals, its plasma frequencies missed the measured ones by 13% in the median and were mostly too high, most of all in the magnets Fe and FeSn, at 1.7 and 2.6 times the measured."}, "notes": ["BoltzTraP2 interpolated the bands from 4125 irreducible k-points. The sums over the Fermi surface are at 300 K, without spin–orbit coupling. The plasma frequency is Drude's, unscreened. All electrons are taken to have one mean free path λ, which isn't calculated. Correlations that make electrons heavier are left out."], "structure": {"cell": {"a": 4.537, "c": 10.96}, "sites": [["Ba", "2g", 0, 0.5, 0.2538], ["Au", "1a", 0, 0, 0], ["Au", "2g", 0, 0.5, 0.625], ["Al", "1b", 0.5, 0.5, 0], ["Ge", "1c", 0.5, 0.5, 0.5], ["Ge", "1d", 0, 0, 0.5], ["Ge", "2g", 0, 0.5, 0.8671]], "relaxed_in": "r²SCAN", "starting_structure": "a calculated one from the Alexandria database"}, "values": {"plasma_frequency_eV": 4.13, "rms_fermi_velocity_1e5_m_per_s": 6.49, "resistivity_times_mean_free_path_1e-16_ohm_m2": 20.3, "lowest_plasma_frequency_eV": 2.31, "highest_plasma_frequency_eV": 4.79, "resistivity_times_mean_free_path_along_best_axis_1e-16_ohm_m2": 15.5, "resistivity_times_mean_free_path_along_worst_axis_1e-16_ohm_m2": 53.2}, "ground_state": {"method": "r²SCAN", "program": "dft", "energy_above_hull_meV_per_atom": 56, "magnetic_order": "none"}, "notes_on_the_results": {"notes": ["The plasma frequency is 4.79 eV in the ab plane and 2.31 along c, with a root mean square of 4.13. On their own k-mesh, these sums have 0.35 states per eV and atom at the Fermi level.", "The resistivity times λ is 15.5 × 10⁻¹⁶ Ω m² in the ab plane and 53.2 along c, with a harmonic mean of 20.3."]}, "run_times": {"this_property": ["r²SCAN single point with band energies (10 atoms, 196 k-points, bands at 42 k-points): 27 s on 4 vCPUs (AMD EPYC).", "r²SCAN single point with band energies, 12 runs (10 atoms, 196 k-points): from 15 s (bands at 105 k-points) to 64 s (bands at 1,375 k-points) on 16 vCPUs (AMD EPYC), summing to 7.4 min.", "BoltzTraP2, band interpolation and Boltzmann transport, 5 runs (10 atoms): from 4 s (4 bands, 42 irreducible k-points) to 22 s (6 bands, 1,507 irreducible k-points) on 4 vCPUs (AMD EPYC), summing to 44 s.", "BoltzTraP2, band interpolation and Boltzmann transport (10 atoms, 6 bands, 4,125 irreducible k-points): 82 s on 32 vCPUs (AMD EPYC).", "Together these used 2.8 vCPU-hours."]}}